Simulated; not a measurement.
{"series": "on several surfaces: H₂O₂ replaces a surface OH with OOH, releasing H₂O", "what_changes": "the surface", "about": "These values are gathered from the members' own records, and the series may have further members that aren't given here. A pair of members is compared in the methods that have both. The methods disagree on it if two put it in opposite orders, each by more than any stated margin, and it's otherwise too close to tell if one is within that margin. Signs are counted likewise. A percentage is null where the mean size is within the margin. Agreement between methods doesn't show that they're right.", "quantities": [{"quantity": "the barrier from the lowest earlier minimum on the surface to the saddle, in eV", "methods_and_checks": ["Plane-wave PAW DFT on slabs in VASP 6.6.1, with no zero-point terms. A learned potential proposed the structures, r²SCAN+rVV10 converged them, and any other method is a single point on those. This sort of step hasn't been checked against measurements. Where 17 of our saddles' energies from the gas were set against experiments, mostly for small molecules on silicon and metals, r²SCAN+rVV10 was off by 0.38 eV on average (70% of their mean size), and too low in 16. On the same structures the error was 0.30 eV (55%) in rev-vdW-DF2, 0.28 eV (51%) in RPBE. These checks, and any counts of repeated searches, are from calculations in our DFT code, another code. On our DFT code's structures for 81 cases, VASP's barriers and energies differed from that code's by a mean 0.016 eV in r²SCAN+rVV10 (1.4% of their mean size), by 0.009 eV or less in HSE06-D3(BJ) and RPBE (under 1%), and by 0.031 eV in rev-vdW-DF2 (3%). In the 38 quickest of 64 cases that were repeated whole, r²SCAN+rVV10's values differed by a median 0.013 eV (1%). But three of those searches ended with another path or site, and had values up to fourfold, or 1.5 eV, apart. RPBE has no dispersion term, so can put a state that dispersion binds, as it does a large adsorbed molecule, far too high. The methods' agreement is therefore also counted without it."], "members": [{"member": "amorphous InGaZnO₄ with 6.9 OH per nm²", "note": "Its own record lists a doubt. It lies at whichever site of one amorphous patch its own search chose, so a difference from another member can be that of their sites.", "r²SCAN+rVV10": 0.66, "HSE06-D3(BJ)": 0.75, "rev-vdW-DF2": 0.58, "RPBE": 0.47}, {"member": "hydroxylated bixbyite Y₂O₃(111), with 3.1 bridging OH per nm²", "note": "Its own record lists a doubt.", "r²SCAN+rVV10": 0.41, "HSE06-D3(BJ)": 0.47, "rev-vdW-DF2": 0.4, "RPBE": 0.47}, {"member": "hydroxylated monoclinic HfO₂(-111), with 2.3 terminal OH and 2.3 bridging OH per nm²", "note": "Its own record lists a doubt. It counts from the gas bound at another site.", "r²SCAN+rVV10": 0.3, "HSE06-D3(BJ)": 0.34, "rev-vdW-DF2": 0.28, "RPBE": 0.26}, {"member": "hydroxylated α-Al₂O₃(0001), with 15.3 bridging OH per nm²", "note": "Its value was withheld."}], "agreement": {"margin": 0.03, "all methods but RPBE": {"on_each_member's_sign": {"agree": 3, "disagree": 0}, "on_each_pair's_order": {"agree": 3, "disagree": 0}}, "all methods": {"on_each_member's_sign": {"agree": 3, "disagree": 0}, "on_each_pair's_order": {"agree": 2, "disagree": 0, "too_close_to_tell": 1}}, "HSE06-D3(BJ) against r²SCAN+rVV10": {"on_each_member's_sign": {"agree": 3, "disagree": 0}, "on_each_pair's_order": {"agree": 3, "disagree": 0}, "mean_difference": 0.0633, "mean_absolute_difference_as_percent_of_the_mean_size": 13.9, "mean_absolute_difference_in_changes_between_members_as_percent_of_their_mean_size": 13.9}, "rev-vdW-DF2 against r²SCAN+rVV10": {"on_each_member's_sign": {"agree": 3, "disagree": 0}, "on_each_pair's_order": {"agree": 3, "disagree": 0}, "mean_difference": -0.0367, "mean_absolute_difference_as_percent_of_the_mean_size": 8.0, "mean_absolute_difference_in_changes_between_members_as_percent_of_their_mean_size": 19.4}, "RPBE against r²SCAN+rVV10": {"on_each_member's_sign": {"agree": 3, "disagree": 0}, "on_each_pair's_order": {"agree": 2, "disagree": 0, "too_close_to_tell": 1}, "mean_difference": -0.0567, "mean_absolute_difference_as_percent_of_the_mean_size": 21.2, "mean_absolute_difference_in_changes_between_members_as_percent_of_their_mean_size": 69.4}}}, {"quantity": "the largest rise on the whole way from the reactants to the products, any desorption included, in eV", "methods_and_checks": ["Plane-wave PAW DFT on slabs in VASP 6.6.1, with no zero-point terms. A learned potential proposed the structures, r²SCAN+rVV10 converged them, and any other method is a single point on those. This sort of step hasn't been checked against measurements. Where 17 of our saddles' energies from the gas were set against experiments, mostly for small molecules on silicon and metals, r²SCAN+rVV10 was off by 0.38 eV on average (70% of their mean size), and too low in 16. On the same structures the error was 0.30 eV (55%) in rev-vdW-DF2, 0.28 eV (51%) in RPBE. These checks, and any counts of repeated searches, are from calculations in our DFT code, another code. On our DFT code's structures for 81 cases, VASP's barriers and energies differed from that code's by a mean 0.016 eV in r²SCAN+rVV10 (1.4% of their mean size), by 0.009 eV or less in HSE06-D3(BJ) and RPBE (under 1%), and by 0.031 eV in rev-vdW-DF2 (3%). In the 38 quickest of 64 cases that were repeated whole, r²SCAN+rVV10's values differed by a median 0.013 eV (1%). But three of those searches ended with another path or site, and had values up to fourfold, or 1.5 eV, apart. RPBE has no dispersion term, so can put a state that dispersion binds, as it does a large adsorbed molecule, far too high. The methods' agreement is therefore also counted without it."], "members": [{"member": "amorphous InGaZnO₄ with 6.9 OH per nm²", "note": "Its own record lists a doubt. It lies at whichever site of one amorphous patch its own search chose, so a difference from another member can be that of their sites.", "r²SCAN+rVV10": 1.38, "HSE06-D3(BJ)": 1.13, "rev-vdW-DF2": 1.09, "RPBE": 0.47}, {"member": "hydroxylated bixbyite Y₂O₃(111), with 3.1 bridging OH per nm²", "note": "Its own record lists a doubt.", "r²SCAN+rVV10": 1.11, "HSE06-D3(BJ)": 1.14, "rev-vdW-DF2": 1.02, "RPBE": 0.69}, {"member": "hydroxylated monoclinic HfO₂(-111), with 2.3 terminal OH and 2.3 bridging OH per nm²", "note": "Its own record lists a doubt. It counts from the gas bound at another site.", "r²SCAN+rVV10": 1.34, "HSE06-D3(BJ)": 1.39, "rev-vdW-DF2": 1.21, "RPBE": 0.88}, {"member": "hydroxylated α-Al₂O₃(0001), with 15.3 bridging OH per nm²", "note": "Its value was withheld."}], "agreement": {"margin": 0.03, "all methods but RPBE": {"on_each_member's_sign": {"agree": 3, "disagree": 0}, "on_each_pair's_order": {"agree": 1, "disagree": 1, "too_close_to_tell": 1}}, "all methods": {"on_each_member's_sign": {"agree": 3, "disagree": 0}, "on_each_pair's_order": {"agree": 1, "disagree": 2}}, "HSE06-D3(BJ) against r²SCAN+rVV10": {"on_each_member's_sign": {"agree": 3, "disagree": 0}, "on_each_pair's_order": {"agree": 1, "disagree": 1, "too_close_to_tell": 1}, "mean_difference": -0.0567, "mean_absolute_difference_as_percent_of_the_mean_size": 8.6, "mean_absolute_difference_in_changes_between_members_as_percent_of_their_mean_size": 111.1}, "rev-vdW-DF2 against r²SCAN+rVV10": {"on_each_member's_sign": {"agree": 3, "disagree": 0}, "on_each_pair's_order": {"agree": 2, "disagree": 1}, "mean_difference": -0.17, "mean_absolute_difference_as_percent_of_the_mean_size": 13.3, "mean_absolute_difference_in_changes_between_members_as_percent_of_their_mean_size": 74.1}, "RPBE against r²SCAN+rVV10": {"on_each_member's_sign": {"agree": 3, "disagree": 0}, "on_each_pair's_order": {"agree": 1, "disagree": 2}, "mean_difference": -0.597, "mean_absolute_difference_as_percent_of_the_mean_size": 46.7, "mean_absolute_difference_in_changes_between_members_as_percent_of_their_mean_size": 181.5}}}, {"quantity": "the saddle's energy from the gas, in eV", "methods_and_checks": ["Plane-wave PAW DFT on slabs in VASP 6.6.1, with no zero-point terms. A learned potential proposed the structures, r²SCAN+rVV10 converged them, and any other method is a single point on those. This sort of step hasn't been checked against measurements. Where 17 of our saddles' energies from the gas were set against experiments, mostly for small molecules on silicon and metals, r²SCAN+rVV10 was off by 0.38 eV on average (70% of their mean size), and too low in 16. On the same structures the error was 0.30 eV (55%) in rev-vdW-DF2, 0.28 eV (51%) in RPBE. These checks, and any counts of repeated searches, are from calculations in our DFT code, another code. On our DFT code's structures for 81 cases, VASP's barriers and energies differed from that code's by a mean 0.016 eV in r²SCAN+rVV10 (1.4% of their mean size), by 0.009 eV or less in HSE06-D3(BJ) and RPBE (under 1%), and by 0.031 eV in rev-vdW-DF2 (3%). In the 38 quickest of 64 cases that were repeated whole, r²SCAN+rVV10's values differed by a median 0.013 eV (1%). But three of those searches ended with another path or site, and had values up to fourfold, or 1.5 eV, apart. RPBE has no dispersion term, so can put a state that dispersion binds, as it does a large adsorbed molecule, far too high. The methods' agreement is therefore also counted without it."], "members": [{"member": "amorphous InGaZnO₄ with 6.9 OH per nm²", "note": "Its own record lists a doubt. It lies at whichever site of one amorphous patch its own search chose, so a difference from another member can be that of their sites.", "r²SCAN+rVV10": -0.71, "HSE06-D3(BJ)": -0.35, "rev-vdW-DF2": -0.53, "RPBE": 0.4}, {"member": "hydroxylated bixbyite Y₂O₃(111), with 3.1 bridging OH per nm²", "note": "Its own record lists a doubt.", "r²SCAN+rVV10": -1.11, "HSE06-D3(BJ)": -1.02, "rev-vdW-DF2": -1.0, "RPBE": -0.37}, {"member": "hydroxylated monoclinic HfO₂(-111), with 2.3 terminal OH and 2.3 bridging OH per nm²", "note": "Its own record lists a doubt.", "r²SCAN+rVV10": -1.3, "HSE06-D3(BJ)": -1.18, "rev-vdW-DF2": -1.15, "RPBE": -0.49}, {"member": "hydroxylated α-Al₂O₃(0001), with 15.3 bridging OH per nm²", "note": "Its value was withheld."}], "agreement": {"margin": 0.03, "all methods but RPBE": {"on_each_member's_sign": {"agree": 3, "disagree": 0}, "on_each_pair's_order": {"agree": 3, "disagree": 0}}, "all methods": {"on_each_member's_sign": {"agree": 2, "disagree": 1}, "on_each_pair's_order": {"agree": 3, "disagree": 0}}, "HSE06-D3(BJ) against r²SCAN+rVV10": {"on_each_member's_sign": {"agree": 3, "disagree": 0}, "on_each_pair's_order": {"agree": 3, "disagree": 0}, "mean_difference": 0.19, "mean_absolute_difference_as_percent_of_the_mean_size": 18.3, "mean_absolute_difference_in_changes_between_members_as_percent_of_their_mean_size": 45.8}, "rev-vdW-DF2 against r²SCAN+rVV10": {"on_each_member's_sign": {"agree": 3, "disagree": 0}, "on_each_pair's_order": {"agree": 3, "disagree": 0}, "mean_difference": 0.147, "mean_absolute_difference_as_percent_of_the_mean_size": 14.1, "mean_absolute_difference_in_changes_between_members_as_percent_of_their_mean_size": 11.9}, "RPBE against r²SCAN+rVV10": {"on_each_member's_sign": {"agree": 2, "disagree": 1}, "on_each_pair's_order": {"agree": 3, "disagree": 0}, "mean_difference": 0.887, "mean_absolute_difference_as_percent_of_the_mean_size": 85.3, "mean_absolute_difference_in_changes_between_members_as_percent_of_their_mean_size": 62.7}}}, {"quantity": "the adsorption energy, in eV", "methods_and_checks": ["Plane-wave PAW DFT on slabs in VASP 6.6.1, with no zero-point terms. A learned potential proposed the structures, r²SCAN+rVV10 converged them, and any other method is a single point on those. This sort of step hasn't been checked against measurements. Where 17 of our saddles' energies from the gas were set against experiments, mostly for small molecules on silicon and metals, r²SCAN+rVV10 was off by 0.38 eV on average (70% of their mean size), and too low in 16. On the same structures the error was 0.30 eV (55%) in rev-vdW-DF2, 0.28 eV (51%) in RPBE. These checks, and any counts of repeated searches, are from calculations in our DFT code, another code. On our DFT code's structures for 81 cases, VASP's barriers and energies differed from that code's by a mean 0.016 eV in r²SCAN+rVV10 (1.4% of their mean size), by 0.009 eV or less in HSE06-D3(BJ) and RPBE (under 1%), and by 0.031 eV in rev-vdW-DF2 (3%). In the 38 quickest of 64 cases that were repeated whole, r²SCAN+rVV10's values differed by a median 0.013 eV (1%). But three of those searches ended with another path or site, and had values up to fourfold, or 1.5 eV, apart. RPBE has no dispersion term, so can put a state that dispersion binds, as it does a large adsorbed molecule, far too high. The methods' agreement is therefore also counted without it."], "members": [{"member": "amorphous InGaZnO₄ with 6.9 OH per nm²", "note": "Its own record lists a doubt. It lies at whichever site of one amorphous patch its own search chose, so a difference from another member can be that of their sites.", "r²SCAN+rVV10": -1.37, "HSE06-D3(BJ)": -1.1, "rev-vdW-DF2": -1.11, "RPBE": -0.07}, {"member": "hydroxylated bixbyite Y₂O₃(111), with 3.1 bridging OH per nm²", "note": "Its own record lists a doubt.", "r²SCAN+rVV10": -1.52, "HSE06-D3(BJ)": -1.49, "rev-vdW-DF2": -1.4, "RPBE": -0.84}, {"member": "hydroxylated monoclinic HfO₂(-111), with 2.3 terminal OH and 2.3 bridging OH per nm²", "note": "Its own record lists a doubt. In its adsorbed state a bond of the surface's own has already changed.", "r²SCAN+rVV10": -1.6, "HSE06-D3(BJ)": -1.52, "rev-vdW-DF2": -1.43, "RPBE": -0.75}, {"member": "hydroxylated α-Al₂O₃(0001), with 15.3 bridging OH per nm²", "note": "Its own record lists a doubt. Its largest rise ends at a product far above its lowest.", "r²SCAN+rVV10": -0.82, "HSE06-D3(BJ)": -0.76, "rev-vdW-DF2": -0.77, "RPBE": -0.33}], "agreement": {"margin": 0.03, "all methods but RPBE": {"on_each_member's_sign": {"agree": 4, "disagree": 0}, "on_each_pair's_order": {"agree": 5, "disagree": 0, "too_close_to_tell": 1}}, "all methods": {"on_each_member's_sign": {"agree": 4, "disagree": 0}, "on_each_pair's_order": {"agree": 4, "disagree": 2}}, "HSE06-D3(BJ) against r²SCAN+rVV10": {"on_each_member's_sign": {"agree": 4, "disagree": 0}, "on_each_pair's_order": {"agree": 5, "disagree": 0, "too_close_to_tell": 1}, "mean_difference": 0.11, "mean_absolute_difference_as_percent_of_the_mean_size": 8.3, "mean_absolute_difference_in_changes_between_members_as_percent_of_their_mean_size": 29.7}, "rev-vdW-DF2 against r²SCAN+rVV10": {"on_each_member's_sign": {"agree": 4, "disagree": 0}, "on_each_pair's_order": {"agree": 5, "disagree": 0, "too_close_to_tell": 1}, "mean_difference": 0.15, "mean_absolute_difference_as_percent_of_the_mean_size": 11.3, "mean_absolute_difference_in_changes_between_members_as_percent_of_their_mean_size": 27.3}, "RPBE against r²SCAN+rVV10": {"on_each_member's_sign": {"agree": 4, "disagree": 0}, "on_each_pair's_order": {"agree": 4, "disagree": 2}, "mean_difference": 0.83, "mean_absolute_difference_as_percent_of_the_mean_size": 62.5, "mean_absolute_difference_in_changes_between_members_as_percent_of_their_mean_size": 104.4}}}, {"quantity": "the reaction energy, in eV", "methods_and_checks": ["Plane-wave PAW DFT on slabs in VASP 6.6.1, with no zero-point terms. A learned potential proposed the structures, r²SCAN+rVV10 converged them, and any other method is a single point on those. This sort of step hasn't been checked against measurements. Where 17 of our saddles' energies from the gas were set against experiments, mostly for small molecules on silicon and metals, r²SCAN+rVV10 was off by 0.38 eV on average (70% of their mean size), and too low in 16. On the same structures the error was 0.30 eV (55%) in rev-vdW-DF2, 0.28 eV (51%) in RPBE. These checks, and any counts of repeated searches, are from calculations in our DFT code, another code. On our DFT code's structures for 81 cases, VASP's barriers and energies differed from that code's by a mean 0.016 eV in r²SCAN+rVV10 (1.4% of their mean size), by 0.009 eV or less in HSE06-D3(BJ) and RPBE (under 1%), and by 0.031 eV in rev-vdW-DF2 (3%). In the 38 quickest of 64 cases that were repeated whole, r²SCAN+rVV10's values differed by a median 0.013 eV (1%). But three of those searches ended with another path or site, and had values up to fourfold, or 1.5 eV, apart. RPBE has no dispersion term, so can put a state that dispersion binds, as it does a large adsorbed molecule, far too high. The methods' agreement is therefore also counted without it."], "members": [{"member": "amorphous InGaZnO₄ with 6.9 OH per nm²", "note": "Its own record lists a doubt. It lies at whichever site of one amorphous patch its own search chose, so a difference from another member can be that of their sites.", "r²SCAN+rVV10": -0.25, "HSE06-D3(BJ)": -0.1, "rev-vdW-DF2": -0.24, "RPBE": -0.03}, {"member": "hydroxylated bixbyite Y₂O₃(111), with 3.1 bridging OH per nm²", "note": "Its own record lists a doubt.", "r²SCAN+rVV10": -0.41, "HSE06-D3(BJ)": -0.35, "rev-vdW-DF2": -0.38, "RPBE": -0.16}, {"member": "hydroxylated monoclinic HfO₂(-111), with 2.3 terminal OH and 2.3 bridging OH per nm²", "note": "Its own record lists a doubt.", "r²SCAN+rVV10": -0.43, "HSE06-D3(BJ)": -0.3, "rev-vdW-DF2": -0.38, "RPBE": -0.09}, {"member": "hydroxylated α-Al₂O₃(0001), with 15.3 bridging OH per nm²", "note": "Its own record lists a doubt. Its largest rise ends at a product far above its lowest.", "r²SCAN+rVV10": -0.36, "HSE06-D3(BJ)": -0.29, "rev-vdW-DF2": -0.36, "RPBE": -0.1}], "agreement": {"margin": 0.03, "all methods but RPBE": {"on_each_member's_sign": {"agree": 4, "disagree": 0}, "on_each_pair's_order": {"agree": 3, "disagree": 0, "too_close_to_tell": 3}}, "all methods": {"on_each_member's_sign": {"agree": 3, "disagree": 0, "too_close_to_tell": 1}, "on_each_pair's_order": {"agree": 3, "disagree": 0, "too_close_to_tell": 3}}, "HSE06-D3(BJ) against r²SCAN+rVV10": {"on_each_member's_sign": {"agree": 4, "disagree": 0}, "on_each_pair's_order": {"agree": 4, "disagree": 0, "too_close_to_tell": 2}, "mean_difference": 0.103, "mean_absolute_difference_as_percent_of_the_mean_size": 28.3, "mean_absolute_difference_in_changes_between_members_as_percent_of_their_mean_size": 55.9}, "rev-vdW-DF2 against r²SCAN+rVV10": {"on_each_member's_sign": {"agree": 4, "disagree": 0}, "on_each_pair's_order": {"agree": 3, "disagree": 0, "too_close_to_tell": 3}, "mean_difference": 0.0225, "mean_absolute_difference_as_percent_of_the_mean_size": 6.2, "mean_absolute_difference_in_changes_between_members_as_percent_of_their_mean_size": 28.8}, "RPBE against r²SCAN+rVV10": {"on_each_member's_sign": {"agree": 3, "disagree": 0, "too_close_to_tell": 1}, "on_each_pair's_order": {"agree": 4, "disagree": 0, "too_close_to_tell": 2}, "mean_difference": 0.267, "mean_absolute_difference_as_percent_of_the_mean_size": 73.8, "mean_absolute_difference_in_changes_between_members_as_percent_of_their_mean_size": 62.7}}}]}